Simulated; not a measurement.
{"formula": "BiS2", "space_group": "C2/m", "property": "point defect", "of": {"defect": "Se on S's site", "site": ["S", "4i", 0.4642, 0, 0.052]}, "method": {"name": "r²SCAN+rVV10 supercell at one k-point, searched from several starting structures in PBEsol, corrected for its size, and set against HSE06's band edges", "program": "VASP 6.6.1, with our DFT code for the band edges and the permittivity, and pydefect 0.10.1 for the correction", "known_error": "This sort of defect wasn't checked systematically, but donors' levels deeper than 0.1 eV were 0.4 eV from measured ones on average, and anion vacancies' 0.6 eV; formation energies were 0.5 eV off for Schottky and Frenkel pairs, nearly all in halides, and a like calculation of neutral oxygen vacancies was 0.8 eV off."}, "notes": ["Charges from +2 to −2 were calculated, in a supercell of 48 atoms whose images lie 10.0 Å apart. There, at one mean-value k-point, away from Γ, VASP relaxed 18 defect structures with PBEsol, and then, with r²SCAN+rVV10, the best at each charge that the defect held. A relaxation stops, often at its first step in the second functional, once it is predicted to gain under 4 meV more in the first or 8 meV in the second, and that gain is counted. One that runs out of steps may have up to 50 meV left. The size correction (after Kumagai and Oba) uses a static permittivity of 18 to 112 by axis. Of three sites it is on the one that is lowest at a charge of 0, by 0.02 and 0.05 eV in PBEsol. Its other charges were started only there, and on another site its levels may differ. Of the four sites that S has, only three were calculated.", "The remaining notes are on the crystal's structure and ground state.", "Without spin–orbit coupling, the gap in r²SCAN+rVV10 of a compound of Pb, Bi or Po can be far wider than the real one, as it is in PbTe and Bi₂Te₃.", "With spin–orbit coupling a gap in r²SCAN+rVV10 is usually too narrow, so it needn't be nearer the real one than the gap without."], "caution": "Some of these results are doubtful; see the notes after them.", "structure": {"cell": {"a": 15.835, "b": 4.021, "c": 11.403, "beta": 127.46}, "sites": [["Bi", "4i", 0.1053, 0, 0.3844], ["Bi", "4i", 0.203, 0, 0.1047], ["S", "4i", 0.1565, 0, 0.8409], ["S", "4i", 0.2866, 0, 0.6509], ["S", "4i", 0.4229, 0, 0.4653], ["S", "4i", 0.4642, 0, 0.052]], "relaxed_in": "r²SCAN+rVV10", "starting_structure": "a calculated one from the Materials Project"}, "values": {"host_band_gap_eV": 1.69, "stable_charges": [2, 0, -2], "further_charges_may_be_stable": true, "transition_levels": [{"charges": "+2/0", "above_valence_band_eV": 0.17, "below_conduction_band_eV": 1.52}, {"charges": "0/-2", "above_valence_band_eV": 1.39, "below_conduction_band_eV": 0.31}], "formation_energy_with_fermi_level_at_valence_band_top_eV": {"+2": -0.34, "0": 0.01, "-2": 2.79}, "formation_energy_with_fermi_level_in_mid_gap_eV": 0.01, "growth_for_these_energies": {"favours_the_defect": "most", "chemical_potentials_from_elements_at_0_K_eV": {"Se": 0.0, "S": 0.0}, "in_equilibrium_with": ["the phases into which the crystal would decompose, in its place", "elemental S", "elemental Se"]}}, "ground_state": {"method": "r²SCAN+rVV10", "program": "our DFT code", "energy_above_hull_meV_per_atom": 11, "magnetic_order": "none"}, "notes_on_the_results": {"notes": ["Aligned by the mean electrostatic potential, HSE06's valence-band top lies 0.27 eV below r²SCAN+rVV10's, and its conduction-band bottom 0.13 eV above r²SCAN+rVV10's, whose gap is 1.30 eV with the supercell's settings. These values leave out spin–orbit coupling, which narrows the ground state's gap by 0.40 eV. Unless it is said below, a deep level stays put while those edges move, so its depth changes by that edge's shift.", "The level (+2/0) takes more than one electron at once, and there the charge +1 lies at most 0.17 eV higher (which is what a free hole adds to the charge of 0), so the size of any negative U isn't known. The level (0/−2) is where those two charges cross, but the charge −1 may be stable between them, since its hole might trap itself in so polar a crystal, and no distortion that would trap it was calculated. The charge of 0 may not be stable at all, since the state at a charge of −1 may lie lower.", "At a charge of 0, it has 1 S at 2.23 Å, where S had 1 S at 2.08 Å. At a charge of +2, it has 2 S at 2.20 to 2.24 Å, where S had 1 S at 2.08 Å, and lies 0.3 Å off the site, and one S atom has moved 0.8 Å towards the defect's site. At a charge of −2, it has 4 Bi at 2.84 to 3.24 Å and 4 S at 3.11 to 3.45 Å, where S had 4 S at 2.08 to 3.47 Å and 2 Bi at 2.91 Å, and lies 0.6 Å off the site, and one S atom has moved 0.7 Å away from the defect's site.", "These energies put the crystal 11 meV per atom above its competing phases of other formulas, which is within the functional's error, so it is taken as level with them, which narrows the chemical potentials' range or fixes them.", "That near the valence-band top, and at so high a charge, (+2/0) may not lie in the gap at all, given the error of the correction for the cell's size.", "These further numbers aren't settled. With a calculated band mass of 0.35 free-electron masses, a hydrogen-like model would bind the hole at a charge of −1 by roughly 0.011 eV.", "With the Fermi level less than 0.17 eV above the valence-band top, or less than 0.30 eV below the conduction-band bottom, its energy is below zero, so it would form until it had pushed the Fermi level back.", "The level (+2/0) lies inside r²SCAN's own valence band, and would leave the gap if it moved with that edge to HSE06's. An electron that might trap itself beside it wasn't sought. Only the nearest neighbours are listed, so longer bonds may be left out."]}, "run_times": {"this_property": ["Our DFT code, r²SCAN single point, 2 runs (12 atoms): 6 s (40 k-points) and 11 s (135 k-points) on 4 vCPUs.", "Our DFT code, r²SCAN single point with band energies, 3 runs (12 atoms, 40 k-points): from 6 s (bands at 63 k-points) to 8 s (bands at 87 k-points) on 16 vCPUs (AMD EPYC), summing to 21 s.", "Our DFT code, r²SCAN single point with band energies, 2 runs (12 atoms): 9 s (81 k-points, bands at 4 k-points) and 11 s (40 k-points, bands at 26 k-points) on 4 vCPUs (AMD EPYC).", "Our DFT code, HSE06 single point with band energies (12 atoms, 81 k-points, bands at 8 k-points): 4.2 min on 16 vCPUs (AMD EPYC).", "Our DFT code, r²SCAN DFPT Γ-point phonons, permittivity and Born charges with their ground state (12 atoms, 60 k-points, further k-points of its own for the field's response): 75 s on 16 vCPUs (AMD EPYC).", "Our DFT code, r²SCAN DFPT Γ-point phonons with their ground state (12 atoms, 240 k-points): 70 s on 16 vCPUs (AMD EPYC).", "pydefect, finite-size charge corrections, 23 runs: 2 to 5 s each on 4 vCPUs, summing to 61 s.", "Its runs, timed or not, include those on the perfect crystal, and any on an element, but not those behind its hull of competing phases."]}}